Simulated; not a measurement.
{"formula": "Na2CuIrF7", "space_group": "Imma", "property": "relaxed structure and formation energy", "method": {"name": "r²SCAN", "program": "our DFT code", "known_error": "On oxides and halides in our tests, it missed measured formation enthalpies by 0.07 eV per atom and volumes by 1% on average. Its competing phases and elements may have used any of our builds. Put on one zero, their energies agreed within 0.13 meV per atom in nine of ten, but about one magnetic run in fifty ended in another state."}, "notes": ["A learned potential took the relaxation's first steps, and DFT finished it. No distortion of lower symmetry was looked for, except any that an order of spins or orbitals brings, so the crystal may be unstable against one.", "The values with spin–orbit coupling rest on a further run, with no atom moved and the spins started along c. All the others leave it out. In our tests on six compounds, our DFT code and VASP differed by 0.01 eV per atom on average in the coupling's effect on the formation energy.", "The hull is built from a list of measured and predicted phases of these elements, in the same method. Most of those were relaxed by a learned potential and then loosely by DFT, which in a few left the potential's cell as it was.", "In our tests the cohesive energies of 22 transition metals missed by 0.4 eV per atom on average, and a compound carries its elements' errors in proportion.", "A label such as Na1 counts that element's sites, in the structure's order.", "The formation energy is relative to bcc Na, fcc Cu, fcc Ir and F₂ molecules.", "Our list of phases has no other structure of this formula, so none was compared.", "Its two gaps alone don't show whether spin–orbit coupling has inverted the bands.", "With spin–orbit coupling a gap in r²SCAN is usually too narrow, unless the bands are inverted, so it needn't be nearer the real one than the gap without.", "r²SCAN can choose the wrong magnetic order, or give one to a crystal that really has none."], "caution": "Some of these results are doubtful; see the notes after them.", "values": {"formation_energy_eV_per_atom": -2.191, "energy_above_hull_meV_per_atom": 29, "cohesive_energy_eV_per_atom": 3.95, "band_gap_eV": 0.5, "gap_is_direct": false, "least_direct_gap_eV": 0.57, "density_g_per_cm3": 5.19, "volume_Å3_per_atom": 12.64, "magnetic_order": "antiferromagnetic", "kind_of_order_is_decided_in_this_method": true, "net_moment_μB_per_formula_unit": 0.0, "formation_energy_with_spin_orbit_eV_per_atom": -2.202, "band_gap_with_spin_orbit_eV": 0.29, "dimensions_of_bonding": 3, "is_polar": false, "nearest_neighbours_Å": {"Cu–F": 1.87, "Ir–F": 2.01, "Na–F": 2.22}, "neighbours": {"Na1": "8 F (2 at 2.22, 4 at 2.40 and 2 at 2.93 Å) [distorted NaF₈ hexagonal bipyramid]", "Na2": "8 F (4 at 2.40 and 4 at 2.61 Å) [distorted NaF₈ cube]", "Cu": "6 F (2 at 1.87 and 4 at 2.07 Å) [CuF₆ octahedron, uneven bonds, angles 84 to 96°]", "Ir": "6 F (4 at 2.01 and 2 at 2.02 Å) [IrF₆ octahedron, angles 79 to 101°]", "F1": "2 Cu at 1.87 Å (146° apart) and 2 Na at 2.93 Å", "F2": "1 Ir at 2.02 Å and 3 Na (1 at 2.22 and 2 at 2.40 Å)", "F3": "1 Ir at 2.01 Å, 1 Cu at 2.07 Å (Ir–F–Cu 129°) and 2 Na at 2.40 and 2.61 Å"}, "shortest_distances_of_other_pairs_Å": {"Na–Na": 3.58, "Na–Ir": 3.58, "Cu–Cu": 3.58, "Na–Cu": 3.67, "Cu–Ir": 3.67}, "lowest_mixture_of_other_formulas": [{"formula": "Na2IrF6", "space_group": "P4_2/mnm", "share_of_atoms": 0.614, "formation_energy_eV_per_atom": -2.352, "structure_is_from": "OQMD"}, {"formula": "NaCuF3", "space_group": "P-1", "share_of_atoms": 0.227, "formation_energy_eV_per_atom": -2.317, "structure_is_from": "the Materials Project"}, {"formula": "CuF2", "space_group": "P2_1/c", "share_of_atoms": 0.136, "formation_energy_eV_per_atom": -1.833, "structure_is_from": "the Materials Project"}, {"formula": "Ir", "share_of_atoms": 0.023}], "energy_above_that_mixture_meV_per_atom": 29}, "structure": {"cell": {"a": 7.155, "b": 10.46, "c": 7.434}, "sites": [["Na", "4a", 0, 0, 0], ["Na", "4c", 0.25, 0.25, 0.25], ["Cu", "4d", 0.25, 0.25, 0.75], ["Ir", "4b", 0, 0, 0.5], ["F", "4e", 0, 0.25, 0.8236], ["F", "8h", 0, 0.0974, 0.2653], ["F", "16j", 0.2163, 0.1177, 0.5455]], "relaxed_in": "r²SCAN", "before_relaxation": {"source": "a calculated one from the Open Quantum Materials Database", "space_group": "Imma", "cell": {"a": 7.137, "b": 10.17, "c": 7.106}, "sites": [["Na", "4a", 0, 0, 0], ["Na", "4c", 0.25, 0.25, 0.25], ["Cu", "4d", 0.25, 0.25, 0.75], ["Ir", "4b", 0, 0, 0.5], ["F", "4e", 0, 0.25, 0.8483], ["F", "8h", 0, 0.1045, 0.2598], ["F", "16j", 0.2188, 0.1177, 0.539]]}}, "notes_on_the_results": {"notes": ["Through its 8 F, Na1 shares edges with 4 Na, 4 Cu and 2 Ir, and corners with 2 Na and 2 Ir. Through its 8 F, Na2 shares edges with 6 Na, 2 Cu and 4 Ir. Through its 6 F, Cu shares edges with 6 Na, and corners with 2 Cu (Cu–F–Cu 146°) and 4 Ir. Through its 6 F, Ir shares edges with 6 Na, and corners with 2 Na and 4 Cu.", "The band gap is indirect, from Γ to a point near k = (0.62, 0, 0.22). The least direct gap lies at Γ. Here k is in the reciprocal axes of the conventional cell.", "Without a U, the gap in r²SCAN of a compound with moments on an open d shell can be several times too narrow."]}, "run_times": {"relaxation_and_ground_state": ["The learned potential PET-MAD, first guess at the structure, which DFT may not use (22 atoms): 11 s on 4 vCPUs (AMD EPYC).", "Our DFT code, r²SCAN single point, 5 runs (22 atoms): from 16 s (4×4×4 k-mesh, light settings) to 36 s (45 k-points, spin-polarised) on 4 vCPUs (Intel Xeon), summing to 2.4 min.", "Our DFT code, r²SCAN single point, 12 runs (spin-polarised): from 11 s (22 atoms, 4×4×4 k-mesh, light settings) to 52 s (44 atoms, 32 k-points, light settings) on 16 vCPUs (Intel Xeon), summing to 5.5 min.", "Our DFT code, r²SCAN relaxation, 2 runs (22 atoms, spin-polarised): 41 s (4×4×4 k-mesh, 5 steps) and 56 s (144 k-points, 7 steps) on 16 vCPUs (Intel Xeon).", "Our DFT code, r²SCAN single point with band energies, 3 runs (22 atoms, spin-polarised): from 9 s (48 k-points, bands at 16 k-points) to 77 s (144 k-points, bands at 148 k-points) on 16 vCPUs, summing to 1.7 min.", "Our DFT code, r²SCAN+SOC single point with band energies, 2 runs (22 atoms, 48 k-points): 23 s (bands at 16 k-points) and 75 s (with a search for the band edges over many further k-points) on 16 vCPUs.", "Together these used 3.0 vCPU-hours."]}}